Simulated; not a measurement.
{"formula": "Mg3Ti3In2", "space_group": "Amm2", "property": "plasma frequency and Fermi velocity", "method": {"name": "r²SCAN", "program": "The DFT code and BoltzTraP2 26.3.1", "known_error": "In our tests on 28 metals, its plasma frequencies missed the measured ones by 13% in the median and were mostly too high, most of all in the magnets Fe and FeSn, at 1.7 and 2.6 times the measured."}, "notes": ["BoltzTraP2 interpolated the bands from 218 irreducible k-points. The sums over the Fermi surface are at 300 K, without spin–orbit coupling. The plasma frequency is Drude's, unscreened. All electrons are taken to have one mean free path λ, which isn't calculated. Correlations that make electrons heavier are left out.", "These are the figures of the magnetic order that is given, and can change much with that order.", "The remaining notes are on the crystal's structure and ground state.", "r²SCAN can give a metal moments that are too large, or that the real one lacks, and can choose the wrong order."], "values": {"plasma_frequency_eV": 2.43, "rms_fermi_velocity_1e5_m_per_s": 3.51, "resistivity_times_mean_free_path_1e-16_ohm_m2": 32.5, "lowest_plasma_frequency_eV": 2.03, "highest_plasma_frequency_eV": 2.71, "resistivity_times_mean_free_path_along_best_axis_1e-16_ohm_m2": 28.5, "resistivity_times_mean_free_path_along_worst_axis_1e-16_ohm_m2": 38.7, "spin_polarisation_of_current_percent": -34}, "structure": {"cell": {"a": 4.884, "b": 6.239, "c": 10.417}, "sites": [["Mg", "2a", 0, 0, 0], ["Mg", "4e", 0.5, 0.2438, 0.445], ["Ti", "2b", 0.5, 0, 0.7063], ["Ti", "4d", 0, 0.2581, 0.7557], ["In", "2a", 0, 0, 0.5179], ["In", "2b", 0.5, 0, 0.1967]], "relaxed_in": "r²SCAN", "starting_structure": "a calculated one from the Open Quantum Materials Database"}, "ground_state": {"method": "r²SCAN", "program": "dft", "energy_above_hull_meV_per_atom": 48, "magnetic_order": "ferromagnetic"}, "notes_on_the_results": {"notes": ["The plasma frequency is 2.71 eV along c, 2.51 along b and 2.03 along a, with a root mean square of 2.43.", "The resistivity times λ is 28.5 × 10⁻¹⁶ Ω m² along c, 32.0 along b and 38.7 along a, with a harmonic mean of 32.5.", "The mean plasma frequency is 1.40 eV for the majority spin and 1.99 eV for the minority spin, which add in squares. In these sums the two spins have 0.15 and 0.22 states per eV and atom, with root-mean-square velocities of 3.18 and 3.71 × 10⁵ m/s. With one relaxation time, the current's spin polarisation is 34%, in favour of the minority spin."]}, "run_times": {"this_property": ["r²SCAN single point with band energies, 3 runs (8 atoms, 576 k-points, spin-polarised): from 25 s (bands at 218 k-points) to 58 s (bands at 320 k-points) on 16 vCPUs, summing to 2.0 min.", "BoltzTraP2, band interpolation and Boltzmann transport, 2 runs (8 atoms, 11 bands): 6 s (92 irreducible k-points) and 6 s (218 irreducible k-points) on 4 vCPUs (AMD EPYC).", "Together these used 32 vCPU-minutes."]}}